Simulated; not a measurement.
{"formula": "LiCuGa2S4", "space_group": "I-4", "property": "electric field gradients and quadrupole couplings", "method": {"name": "r²SCAN", "program": "dft", "known_error": "In our tests on 74 crystals, 83 quadrupole couplings of various elements lay typically 10% from the measured ones, and within 25% four times in five, though small ones can be far off."}, "notes": ["The gradients are for atoms at rest. Vzz is the tensor's principal value of largest size. A coupling is the size of eQVzz/h, for the isotope's tabulated quadrupole moment Q (Stone, IAEA, INDC(NDS)-0833, 2021). A site's number counts its element's sites in the structure's order.", "The remaining notes are on the crystal's structure and ground state.", "r²SCAN puts Cu's and Ag's filled d levels too high, so such a compound's gap is typically 0.6 to 1.1 eV too narrow, and can close."], "structure": {"cell": {"a": 5.41, "c": 10.468}, "sites": [["Li", "2a", 0, 0, 0], ["Cu", "2c", 0, 0.5, 0.25], ["Ga", "2b", 0, 0, 0.5], ["Ga", "2d", 0, 0.5, 0.75], ["S", "8g", 0.2407, 0.2436, 0.6278]], "relaxed_in": "r²SCAN", "starting_structure": "a calculated one, made by putting other elements into a structure from the Materials Project or the Crystallography Open Database and relaxing it with the learned potential PET-OMat"}, "values": {"sites": {"Li": {"Vzz_1e21_V_per_m2": 0.035, "asymmetry": 0.0, "isotope": "7Li", "quadrupole_coupling_size_MHz": 0.034, "highest_NQR_line_MHz": 0.017}, "Cu": {"Vzz_1e21_V_per_m2": 1.51, "asymmetry": 0.0, "Vzz_axis": "along c", "isotope": "63Cu", "quadrupole_coupling_size_MHz": 8.04, "highest_NQR_line_MHz": 4.02}, "Ga1": {"Vzz_1e21_V_per_m2": -0.93, "asymmetry": 0.0, "isotope": "69Ga", "quadrupole_coupling_size_MHz": 3.86, "highest_NQR_line_MHz": 1.93}, "Ga2": {"Vzz_1e21_V_per_m2": 0.33, "asymmetry": 0.0, "isotope": "69Ga", "quadrupole_coupling_size_MHz": 1.36, "highest_NQR_line_MHz": 0.682}, "S": {"Vzz_1e21_V_per_m2": -10.0, "asymmetry": 0.69, "isotope": "33S", "quadrupole_coupling_size_MHz": 16.8, "highest_NQR_line_MHz": 9.06}}}, "ground_state": {"method": "r²SCAN", "program": "dft", "energy_above_hull_meV_per_atom": 4, "magnetic_order": "none"}, "notes_on_the_results": {"notes": ["By Löwdin's projections, Cu's d orbitals hold 9.82 electrons, and dxy + dx²−y² − (dxz + dyz)/2 − dz² is 0.00, with z along the axis of Vzz. These counts move charge from anions to cations, so they compare only between sites with like neighbours, and to about 0.03 electron. A positive imbalance makes Vzz more positive, but uneven p orbitals, which aren't counted, often outweigh it."]}, "run_times": {"this_property": ["r²SCAN single point with electric field gradients (8 atoms, 245 k-points): 14 s on 4 vCPUs (Intel Xeon).", "r²SCAN single point (8 atoms, 245 k-points): 26 s on 4 vCPUs (Intel Xeon).", "Together these used 2.7 vCPU-minutes."]}}